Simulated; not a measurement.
{"property": "capture of carriers at a defect's level", "host": "wurtzite GaN", "formula": "GaN", "space_group": "P6_3mc", "defect": "an interstitial Ta", "symbol": "Ta_i", "level": "(+4/+3)", "method": "Every value is calculated by DFT, and not measured, in our plane-wave PAW DFT code. Each is under its method's name: the screened hybrid HSE06; DD-r²SCAN, which is r²SCAN with a share of 1/ε∞ = 0.184 of unscreened exact exchange; the middle-range hybrid HISS; or plain r²SCAN, whose gap is too narrow. The cell has 156 sites, on r²SCAN's lattice, with one mean-value k-point and smooth cutoffs centred on 480 eV (HSE06 and HISS) and 510 eV (DD-r²SCAN and r²SCAN). Each charge's start came from a search of many sites, shapes and spins in r²SCAN and HSE06. HSE06 relaxed those starts. To find two states that a downhill path joins, one charge's structure is then given the other charge and relaxed. Each method relaxed both states at those spins, and followed each along the line through the minima, with closed shells kept unpolarised. Lower electronic states were searched for at both minima's structures, and not at the other points. The points take a looser SCF tolerance than the default, which moved a test's energy by under 0.2 meV. Where the carrier leaves its orbital on the defect, the difference of the two curves is extended as a straight line. Levels have Kumagai and Oba's correction (Phys. Rev. B 89, 195205), and count from that method's own band edges. The ions beyond the cell are added, as a second vibration that a point charge displaces, to the relaxation energies, Huang–Rhys factors, light, barriers and cross-sections. Cross-sections follow Alkauskas, Yan and Van de Walle (Phys. Rev. B 90, 075202), on each method's anharmonic curves. All take HSE06's electron–phonon coupling with the bands within 26 meV of the edge, uncorrected for the cell's charge, and a point charge's Sommerfeld factor at HSE06's harmonic mean mass. That analysis is by our own code. There is no spin–orbit coupling, dispersion term, vibrational entropy or narrowing of the gap by vibrations.", "lab_check": {"result": "This kind missed most of the marks that were set before it was compared with measurements. Only its levels passed. The figures are HSE06's, mostly for Si, Ge and GaN, and no gate oxide or silicon nitride was checked.", "levels": "Passed in HSE06 and DD-r²SCAN, and missed in the other two. 55 of 57 were found, and missed by 0.13 eV on average (10% of the gap), and by up to 0.67. DD-r²SCAN's missed by 0.13, HISS's by 0.18 and r²SCAN's by 0.28. Differences within a host missed by 0.14 eV, which is 90% of their mean size, though those over 0.2 eV had the right sign in 93% of pairs. The only three in oxides (Ga₂O₃ and ZnO) were all about 0.4 eV too shallow (34 to 71% of their depth). HSE06's gaps of GaN and AlN are 8% too narrow, and the other hybrids' 5 to 16% too wide. Oxides' gaps may be further off.", "relaxation_energies": "Missed. 20 were too large by 0.17 eV on average (53% of the measured mean), as an offset and not a factor, and the other hybrids' were larger still. In GaN about 0.07 eV of that comes from how the measured ones are defined. Changes within a host were good to 28%, and those over 0.1 eV had the right sign in 96% of pairs. Ten phonon energies were 37% too low, largely as they leave out the ions beyond the cell.", "light": "Missed. All 16 energies were too low, by 0.45 eV on average (17%; DD-r²SCAN's missed by 12% and HISS's by 11%) and by up to 1.3 in ZnO, though changes over 0.2 eV within a host all had the right sign. Ten widths in GaN were within 11% on average, but their order was unreliable.", "cross_sections": "Missed badly. 30 of 44 got a value. The 16 that release under three times their relaxation energy were off by a median factor of 10, and by up to 10⁵. The other 14 were off by a median factor of about 6,000, and by up to 10¹⁰ or more, nearly all too low, as were all 7 at attractive centres.", "barriers": "Missed. The cross-sections' own had a value for only 11, which missed by 0.02 eV on average, or as much as their size. Of the 16 classical barriers on the curves, 8 were under 0.1 eV, and the rest were 0.12 to 2.3 eV. So a high barrier or a small cross-section here doesn't show that the real capture is slow."}, "known_error": "A random sample, of 69 levels of 25 defects, was repeated in HSE06 in a cell about twice as large, at one k-point. In gaps over 2 eV the levels moved by 0.3% of the gap on average, the relaxation energies by 1.5% of their mean and the barriers by 5% of theirs. In narrower gaps those were 1.3%, 7% and 27%, the last mostly in a few cases. Cross-sections typically moved under twofold, but at worst by over 10⁵ (in Ge). By the later, fuller set of those repeats, about one in nine distances between the minima, and one in seven Huang–Rhys factors, moved by 10% or more. Searching 26 crossings in all coordinates changed their barriers by about 20% of their mean, and lowered 5 by over 0.1 eV. In a small cell, VASP's HSE06 repeated 172 sums of the two relaxation energies to 0.3% of their mean in the wider gaps, and to 0.5% in the narrower. In one more it ended in another electronic state, and was 55% higher. A barrier that rests on an extended curve is rough. Searching 47 defects again, with three times the random moves, found a state that was over 0.1 eV lower at 5 of their 154 stable charges (3%), all in oxides.", "definitions": "Q is the mass-weighted distance along the straight line from the higher charge's minimum (x = 0) to the lower's (x = 1). A charge's relaxation energy is its energy at the other's structure above its own minimum. Its phonon energy is from the cell's curvature along Q about that minimum, and its Huang–Rhys factor counts the phonons in its relaxation. A barrier on the curves is the least classical energy at which the two states meet, with the carrier at its band's edge. Tunnelling or a crossing off the line can make a real activation energy far lower, and a repulsive centre's field adds to it. Marcus's is (released − λ)²/4λ, for the mean relaxation energy λ, where the two are within twofold. A capture is inverted if it releases more than the final charge's relaxation energy. Light's energies are vertical ones, between the level and that band's edge. They're given where they lie in the gap and both charges keep the carrier on the defect, and don't show that it glows. A width is at half height, for a Gaussian. It takes one vibration along the line for all those in the cell, and so is narrower than they would give wherever soft and stiff ones both take part. A cross-section is for direct capture by many phonons alone, into one final structure, and is the coefficient over √(3kT/m), with the density-of-states mass. It leaves out capture through excited or hydrogen-like states, other vibrations, Auger capture and light, so a real one can be far larger. The carrier is taken to be in its band, though many oxides trap holes by themselves. A host's atom between the sites, with an empty site beside it, has sometimes just swung aside by about 1 Å, with its bonds whole. A small v is a vacancy.", "notes_with_values_in_HSE06_unless_they_name_another_method": ["Some of these results are doubtful; see the notes after them."], "band_gap_eV": {"HSE06": 3.21, "DD-r²SCAN": 3.69, "HISS": 4.06, "r²SCAN": 2.36}, "level_above_valence_band_eV": {"HSE06": 1.32, "DD-r²SCAN": 1.55, "HISS": 1.78, "r²SCAN": 0.65}, "distance_between_the_minima_u½Å": {"HSE06": 7.42, "DD-r²SCAN": 7.55, "HISS": 7.31, "r²SCAN": 7.72}, "longest_move_of_an_atom_Å": {"HSE06": 0.41, "DD-r²SCAN": 0.4, "HISS": 0.39, "r²SCAN": 0.44}, "part_of_each_relaxation_energy_from_ions_beyond_the_cell_eV": 0.14, "states": [{"charge": 4, "net_spin_μB": 1, "structure_in_HSE06": "One Ga lies between the sites, with 4 N at 1.83 to 2.07 Å, 1 Ta at 2.52 Å and 3 Ga at 2.57 to 2.68 Å. One Ta lies between the sites, with 6 N at 1.85 to 2.74 Å and 5 Ga at 2.52 to 2.66 Å. A 4-fold site of Ga is empty, 1.02 Å from the Ga and 1.69 Å from the Ta. Those two atoms are 2.52 Å apart.", "relaxation_energy_eV": {"HSE06": 1.6, "DD-r²SCAN": 1.62, "HISS": 1.77, "r²SCAN": 1.43}, "phonon_energy_meV": {"HSE06": 21, "DD-r²SCAN": 21, "HISS": 23, "r²SCAN": 20}, "Huang_Rhys_factor": {"HSE06": 70.0, "DD-r²SCAN": 71.0, "HISS": 73.0, "r²SCAN": 67.0}}, {"charge": 3, "net_spin_μB": 0, "structure_in_HSE06": "One Ga lies between the sites, with 2 N at 1.79 to 2.17 Å, 1 Ta at 2.35 Å and 1 Ga at 2.52 Å. One Ta lies between the sites, with 6 N at 1.93 to 2.67 Å and 3 Ga at 2.35 to 2.62 Å. A 4-fold site of Ga is empty, 1.06 Å from the Ga and 1.38 Å from the Ta. Those two atoms are 2.35 Å apart.", "relaxation_energy_eV": {"HSE06": 0.97, "DD-r²SCAN": 1.0, "HISS": 0.99, "r²SCAN": 1.04}, "phonon_energy_meV": {"HSE06": 16, "DD-r²SCAN": 16, "HISS": 17, "r²SCAN": 16}, "Huang_Rhys_factor": {"HSE06": 53.0, "DD-r²SCAN": 55.0, "HISS": 52.0, "r²SCAN": 59.0}}], "electron_capture": {"reaction": "Ta_i(+4) + e⁻ → Ta_i(+3)", "centre": "attractive", "energy_released_eV": {"HSE06": 1.9, "DD-r²SCAN": 2.14, "HISS": 2.27, "r²SCAN": 1.71}, "Marcus's_barrier_eV": {"HSE06": 0.07, "DD-r²SCAN": 0.13, "HISS": 0.14, "r²SCAN": 0.05}, "emitted_light_eV": {"HSE06": 0.92, "DD-r²SCAN": 1.13, "HISS": 1.28, "r²SCAN": 0.67}, "its_width_at_0_K_eV": {"HSE06": 0.32, "DD-r²SCAN": 0.32, "HISS": 0.32, "r²SCAN": 0.32}, "absorbed_light_that_frees_the_carrier_eV": {"HISS": 4.04}, "doubts_on_the_cross_section": "An attractive centre often captures much faster through its hydrogen-like states.", "direct_multiphonon_cross_section_at_300_K_cm²": {"HSE06": 3.4e-18, "DD-r²SCAN": 5.3e-20, "HISS": 1.8e-21, "r²SCAN": 3.6e-16}, "its_range_among_the_hybrids_in_decades": 3.3, "in_HSE06": {"coupling_eV_per_u½Å": 0.0098, "coupling_taken_at": "Ta_i(+3)", "Sommerfeld_factor_at_300_K": 29.0, "coefficient_at_300_K_cm³_per_s": 8.9e-11, "cross_section_cm²": {"150 K": 2.5e-18, "450 K": 7e-18}, "its_activation_energy_near_300_K_eV": 0.03}}, "hole_capture": {"reaction": "Ta_i(+3) + h⁺ → Ta_i(+4)", "centre": "repulsive", "energy_released_eV": {"HSE06": 1.32, "DD-r²SCAN": 1.55, "HISS": 1.78, "r²SCAN": 0.65}, "barrier_on_the_curves_eV": {"HSE06": 0.02, "DD-r²SCAN": 0.0, "HISS": 0.0}, "Marcus's_barrier_eV": {"HSE06": 0.0, "DD-r²SCAN": 0.01, "HISS": 0.03, "r²SCAN": 0.07}, "absorbed_light_that_frees_the_carrier_eV": {"HSE06": 2.29, "DD-r²SCAN": 2.56, "HISS": 2.78, "r²SCAN": 1.69}, "doubts_on_the_cross_section": "A point charge overstates the repulsion of so heavy or weakly screened a carrier.", "direct_multiphonon_cross_section_at_300_K_cm²": {"HSE06": 8.4e-21, "DD-r²SCAN": 1.8e-20, "HISS": 1.7e-20, "r²SCAN": 5.6e-23}, "its_range_among_the_hybrids_in_decades": 0.3, "in_HSE06": {"coupling_eV_per_u½Å": 0.0091, "coupling_taken_at": "Ta_i(+4)", "Sommerfeld_factor_at_300_K": 1.5e-06, "coefficient_at_300_K_cm³_per_s": 8.4e-14, "cross_section_cm²": {"150 K": 1.3e-22, "450 K": 5.4e-20}, "its_activation_energy_near_300_K_eV": 0.13}}, "agreement_between_methods": {"the_level_lies": {"in the gap's lower half": "HSE06, DD-r²SCAN, HISS and r²SCAN"}, "the_lower_barrier_on_the_curves_is": {"the hole's": "HSE06, DD-r²SCAN, HISS and r²SCAN"}, "the_electron's_capture_is": {"inverted": "HSE06, DD-r²SCAN, HISS and r²SCAN"}, "the_hole's_capture_is": {"not inverted": "HSE06, DD-r²SCAN and r²SCAN", "inverted": "HISS"}, "range_of_λ_among_the_hybrids_as_percent_of_its_mean": 7}, "atoms_in_HSE06": {"orbital_that_takes_the_carrier": "By Löwdin's projections at x = 0.5 and one k-point, which can make like atoms differ, it has 46% on Ta1 (mostly d), 12% on Ga1 (mostly p), 8% on N4 (mostly p) and 8% on N3 (mostly p), and 2% on the half of the atoms that is furthest from the defect.", "bonds_and_near_distances_that_change_most_Å_from_+4_to_+3": ["Ga1–N3 2.000 → 2.449", "Ga1–N4 2.001 → 2.444", "N7–Ta1 2.179 → 2.501", "N6–Ta1 2.176 → 2.487", "Ga1–Ga3 2.677 → 2.872", "Ga1–Ga2 2.675 → 2.867"], "columns": "atom | place at x = 0, in Å from the defect's middle | move to x = 1, in Å | moments at x = 0 and 1, in μB | Bader charges likewise", "nearest_atoms": ["Ta1 | -0.87 0.50 0.95 | 0.13 -0.07 -0.36 | 0.61 0.00 | 2.12 2.15", "Ga1 | 0.53 -0.30 -0.97 | 0.34 -0.19 0.13 | 0.06 0.00 | 1.57 1.04", "N1 | 2.10 -1.21 -0.75 | 0.31 -0.18 -0.12 | 0.01 0.00 | -1.66 -1.66", "N2 | 0.34 -0.20 2.17 | -0.07 0.04 -0.04 | -0.01 0.00 | -1.56 -1.63", "N3 | -1.29 -1.05 -0.58 | -0.21 -0.03 0.02 | 0.05 0.00 | -1.69 -1.65", "N4 | 0.27 1.64 -0.58 | -0.08 0.20 0.01 | 0.05 0.00 | -1.69 -1.65", "N5 | 0.37 -0.21 -3.04 | 0.04 -0.03 0.09 | 0.01 0.00 | -1.72 -1.70", "N6 | -1.21 2.44 1.88 | -0.02 0.05 0.03 | 0.03 0.00 | -1.69 -1.71", "N7 | -2.73 -0.18 1.88 | -0.06 -0.01 0.03 | 0.03 0.00 | -1.69 -1.70", "Ga2 | 0.34 1.75 -2.68 | -0.01 -0.03 0.10 | 0.00 0.00 | 1.68 1.68", "Ga3 | -1.35 -1.16 -2.68 | 0.02 0.02 0.10 | 0.00 0.00 | 1.68 1.68"]}, "curves_in_HSE06": {"columns": "x | Q in u½Å | the cell's energy in eV above its own minimum, of Ta_i(+4) | of Ta_i(+3). Brackets mark a point that the curve leaves out, as one charge's electrons are changing their state there or before it, and a dash one that wasn't obtained.", "points": ["-0.77 | -5.68 | 2.599 | (4.207)", "-0.58 | -4.31 | 1.416 | (3.000)", "-0.40 | -2.97 | 0.621 | 2.031", "-0.25 | -1.88 | 0.231 | 1.446", "0.00 | 0.00 | 0.000 | 0.830", "0.25 | 1.85 | 0.154 | 0.525", "0.50 | 3.71 | 0.489 | 0.299", "0.75 | 5.56 | 0.916 | 0.093", "1.00 | 7.42 | 1.455 | 0.000", "1.32 | 9.80 | 2.348 | 0.202", "1.55 | 11.47 | (2.995) | 0.612", "1.81 | 13.45 | – | 1.399", "2.10 | 15.58 | – | 2.584"]}, "host_crystal": {"primitive_cell_Å": ["3.1839 0.0000 0.0000", "-1.5920 2.7574 0.0000", "0.0000 0.0000 5.1846"], "supercell_matrix": [[3, -1, 1], [-2, -3, 2], [1, -2, -2]], "nearest_image_Å": 12.6, "means_over_directions_in_r²SCAN": {"optical_permittivity": 5.43, "static_permittivity": 9.95, "mean_longitudinal_optical_phonon_meV": 91}, "masses_of_one_band_and_valley_in_HSE06": {"electron": {"density_of_states": 0.2, "harmonic_mean": 0.2}, "hole": {"density_of_states": 1.4, "harmonic_mean": 0.51}}}, "notes_on_the_results": {"notes_with_values_in_HSE06_unless_they_name_another_method": ["This Ta_i(+3) lies 0.31 eV above the lowest that was found at that charge, and so is metastable. The level between the two charges' lowest states is at 1.01 eV from the valence band's edge.", "The search for starts, in HSE06 or r²SCAN, met a state well under its own lowest Ta_i(+3), at this charge or another, in which the host had rearranged further or another defect had formed. That state wasn't taken as a start.", "In DD-r²SCAN and HISS the charge correction of Ta_i(+4) is large or fits poorly, so the level is less sure."]}, "run_times": ["HSE06 relaxation and search for lower electronic states in our DFT code, 4 runs (157 atoms): 24 to 42 s each on one H100.", "HSE06 in our DFT code: both charges' relaxations, the points of both curves, and the searches for lower electronic states (157 atoms): 192 s on one H100.", "HSE06 relaxation of the perfect supercell, and band edges in the primitive cell, in our DFT code (156 atoms): 19 s on one H200.", "HSE06 electron–phonon couplings with the band edges in our DFT code (157 atoms): 126 s on one H100.", "DD-r²SCAN in our DFT code: both charges' relaxations, the points of both curves, and the searches for lower electronic states (157 atoms): 245 s on one H100.", "DD-r²SCAN relaxation of the perfect supercell, and band edges in the primitive cell, in our DFT code (156 atoms): 17 s on one H200.", "HISS in our DFT code: both charges' relaxations, the points of both curves, and the searches for lower electronic states (157 atoms): 306 s on one H100.", "HISS relaxation of the perfect supercell, and band edges in the primitive cell, in our DFT code (156 atoms): 28 s on one H200.", "r²SCAN in our DFT code: both charges' relaxations, the points of both curves, and the searches for lower electronic states (157 atoms): 803 s on 32 vCPUs (AMD EPYC).", "r²SCAN relaxation of the perfect supercell, and band edges in the primitive cell, in our DFT code (156 atoms): 12 s on one H200."]}